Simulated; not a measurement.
{"formula": "Cd8Te7Se", "space_group": "F-43m", "property": "point defect", "of": {"defect": "Te on Se's site"}, "method": {"name": "r²SCAN+rVV10 supercell at one k-point, searched from several starting structures in PBEsol, corrected for its size, and set against HSE06's band edges, with the energies of the states that are stable or nearly so from a larger supercell of 128 atoms", "program": "VASP 6.6.1, with our DFT code for the band edges and the permittivity, and pydefect 0.10.1 for the correction", "known_error": "This sort of defect wasn't checked systematically, but donors' levels deeper than 0.1 eV were 0.4 eV from measured ones on average, and anion vacancies' 0.6 eV; formation energies were 0.5 eV off for Schottky and Frenkel pairs, nearly all in halides, and a like calculation of neutral oxygen vacancies was 0.8 eV off; those tests had no larger supercell."}, "notes": ["Charges from +2 to −2 were calculated, in a supercell of 64 atoms whose images lie 12.9 Å apart. There, at one mean-value k-point, away from Γ, VASP relaxed 13 defect structures with PBEsol, and then, with r²SCAN+rVV10, the best at each charge that the defect held. A relaxation stops, often at its first step in the second functional, once it is predicted to gain under 4 meV more in the first or 8 meV in the second, and that gain is counted. One that runs out of steps may have up to 50 meV left. The size correction (after Kumagai and Oba) uses a static permittivity of 10.5.", "An electron that might trap itself beside it wasn't sought. Only the nearest neighbours are listed, so longer bonds may be left out.", "The remaining notes are on the crystal's structure and ground state.", "Without spin–orbit coupling, a narrow gap in r²SCAN+rVV10 of a compound of Sb, Te, Hg or Tl can be too wide as well as too narrow.", "With spin–orbit coupling a gap in r²SCAN+rVV10 is usually too narrow, so it needn't be nearer the real one than the gap without."], "caution": "Some of these results are doubtful; see the notes after them.", "structure": {"cell": {"a": 12.931}, "sites": [["Cd", "16e", 0.1254, 0.1254, 0.1254], ["Cd", "16e", 0.6201, 0.6201, 0.6201], ["Te", "4a", 0, 0, 0], ["Te", "24g", 0.5011, 0.25, 0.25], ["Se", "4b", 0.5, 0.5, 0.5]], "relaxed_in": "r²SCAN+rVV10", "starting_structure": "an ordered model of a disordered alloy, made by putting other elements into a structure from the Materials Project or the Crystallography Open Database and relaxing it with the learned potential PET-OMat"}, "values": {"host_band_gap_eV": 1.4, "stable_charges": [0], "transition_levels": [], "formation_energy_with_fermi_level_at_valence_band_top_eV": {"0": -0.13}, "formation_energy_with_fermi_level_in_mid_gap_eV": -0.13, "growth_for_these_energies": {"favours_the_defect": "most", "chemical_potentials_from_elements_at_0_K_eV": {"Te": 0.0, "Se": -0.42}, "in_equilibrium_with": ["the phases into which the crystal would decompose, in its place", "solid CdTe from the Materials Project"]}}, "ground_state": {"method": "r²SCAN+rVV10", "program": "our DFT code", "energy_above_hull_meV_per_atom": 7, "magnetic_order": "none"}, "notes_on_the_results": {"notes": ["Its formation energy is below zero at every Fermi level, so either the crystal takes up this defect in bulk, or a competing phase that would limit it isn't listed.", "Aligned by the mean electrostatic potential, HSE06's valence-band top lies 0.22 eV below r²SCAN+rVV10's, and its conduction-band bottom 0.21 eV above r²SCAN+rVV10's, whose gap is 0.97 eV with the supercell's settings. These values leave out spin–orbit coupling, which narrows the ground state's gap by 0.25 eV. Unless it is said below, a deep level stays put while those edges move, so its depth changes by that edge's shift.", "With r²SCAN+rVV10, VASP also relaxed the states that are stable or nearly so in a larger supercell, of 128 atoms whose images lie 18.3 Å apart, and corrected them likewise. That changed their energies by 0.00 eV at 0. The results include those changes, while the structures and any other state's energy are the first cell's. Counting from the valence-band top, the first cell alone gave no level in the gap.", "The defect is neutral at every Fermi level, with no level in the gap.", "At a charge of 0, it has 4 Cd at 2.82 Å, where Se had 4 Cd at 2.69 Å.", "These energies put the crystal 7 meV per atom above its competing phases of other formulas, which is within the functional's error, so it is taken as level with them, which narrows the chemical potentials' range or fixes them.", "The remaining notes are on the crystal's structure and ground state.", "The ground state's band edges weren't searched for again with spin–orbit coupling, so its gap with that may be too wide."]}, "run_times": {"this_property": ["Our DFT code, r²SCAN single point, 2 runs (16 atoms): 13 s (16 k-points) and 24 s (4×4×4 k-mesh) on 4 vCPUs (AMD EPYC).", "Our DFT code, r²SCAN single point with band energies, 3 runs (16 atoms): from 15 s (16 k-points, bands at 2 k-points) to 37 s (16 k-points, bands at 22 k-points) on 4 vCPUs (AMD EPYC), summing to 67 s.", "Our DFT code, HSE06 single point with band energies (16 atoms, 3×3×3 k-mesh, bands at 1 k-point): 1.8 min on 16 vCPUs (AMD EPYC).", "Our DFT code, r²SCAN DFPT Γ-point phonons, permittivity and Born charges with their ground state (16 atoms, 4×4×4 k-mesh, 6×6×6 k-mesh for the density and further k-points of its own for the field's response): 3.1 min on 16 vCPUs (AMD EPYC).", "pydefect, finite-size charge corrections, 12 runs: 2 to 4 s each on 4 vCPUs (AMD EPYC), summing to 30 s.", "Its runs, timed or not, include those on the perfect crystal, and any on an element, but not those behind its hull of competing phases."]}}